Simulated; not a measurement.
{"material": "amorphous SiO₂/largely crystalline HfO₂ with an oxide layer of 75% Ce and 25% V", "family": "dipole layers between amorphous silica and largely crystalline hafnia", "design": {"dopant": "V", "codopant": "Ce", "share": 75}, "added_cations_1e14_per_cm2": {"Ce": 5.44, "V": 1.81}, "method": "Learned potentials made this structure. NEP89 quenched the two films, and PET-MAD relaxed them, and then, with every mass set to 25 u, melted the middle of the stack at 5000 K, held it at 3200 K for 4.5 ps, cooled it to 1400 K in 9 ps and then to 100 K, and relaxed it. r²SCAN at 500 eV (PAW, Γ point, dipole correction) then relaxed it for up to 12 steps, towards 0.12 eV/Å. Atoms tagged 0 stayed where the potentials put them, and those tagged 2 moved as one body. The undoped stacks' and crystalline oxides' values were calculated beforehand in the DFT code, with the same PAW files. A threshold shift is the vacuum step of a blank, which is the same stack with a layer of HfO₂, less this stack's.", "check_against_measurements": "This method missed its check: for six elements, differences between mean shifts were 0.32 V off, where 0.25 was allowed and predicting no change gives 0.44. That supports a large change's direction, and not its size. The other quantities are unchecked. No measured shift was compared for Ce. No measured shift was compared for V.", "limits": "There is no silicon channel, gate metal or fixed charge, and the layer was put at the interface by hand. The potentials have no explicit long-range electrostatics. PET-MAD's energies favour large dipoles more than r²SCAN's do, so it probably exaggerates differences between layers. The slab's free faces can set its gap. The melt's height is fixed by an assumed volume for each oxide, which the added thickness mostly repeats.", "note": "This is one small glass. Its step scatters from glass to glass by 0.6 to 1.2 V, depending on the layer, so only the mean of many is a prediction. A state's shares are as the DFT code divides it among the atoms, and another division would give other shares.", "zero_of_the_shifts": "The blank only adds HfO₂ to HfO₂, which should shift nothing, yet its vacuum step lies 0.26 ± 0.05 V from that of the stack with no layer, for an unknown cause. So the zero of these shifts is unsure by about that much, and those from the blank were mostly more negative than the measured ones.", "threshold_shift_of_all_cells_V": {"mean": -0.461, "standard_error": 0.061, "cells": 122, "mean_from_the_stack_with_no_layer": -0.198}, "r2SCAN": {"vacuum_step_hafnia_less_silica_eV": -1.043, "slab_gap_eV": 1.208, "highest_filled_state_shares": {"Si": 0.0, "O": 0.95, "Hf": 0.04, "Ce": 0.0, "V": 0.0}, "lowest_empty_state_shares": {"Si": 0.0, "O": 0.05, "Hf": 0.0, "Ce": 0.95, "V": 0.0}, "threshold_shift_V": 0.192, "largest_force_left_eV_per_angstrom": 0.082, "dopants": {"Ce": {"effective_coordination_number": 4.85, "oxygen_bond_angstrom": 2.211, "share_of_its_oxygens_on_Si": 0.22, "share_of_its_oxygens_on_Hf": 0.67}, "V": {"effective_coordination_number": 4.09, "oxygen_bond_angstrom": 1.745, "share_of_its_oxygens_on_Si": 0.11, "share_of_its_oxygens_on_Hf": 0.56}}, "Si_O_Si_bridges": 43, "oxygens_on_one_Si": 10, "O_O_bonds": 0}, "structure_from_the_learned_potentials": {"cell_angstrom": [10.5, 10.5, 29.0], "elements": "Si O Si O O O O O O Si O O O O Si Si O Si O Si O O O O Si O Si Si O O Si O O Si Si Si O O O Si O Si O O O Si Si Si Si O O O O O O O O O O O Si Si O O Si O O Si O O O O O O O Hf Hf O O Hf O O O Hf O O Hf O Hf O O Hf O Hf O O Hf Hf O O Hf O O Hf O O O O Hf Hf Hf O O O O O Hf O Hf O O O O O O O O Hf Hf O O O Hf Hf Hf O O O O O O Hf Hf O O O Ce O O V Ce O Ce O O O Ce O O O O Ce O O Ce O O V O", "tags": "0001010000110101000111100111100111110110010100100001100100011101111000111121211111212121212121111122121121212222111221222221121112212212122212221111111111111111111111111", "positions_angstrom": [[9.522, 5.212, 6.236], [1.116, 10.161, 7.447], [8.882, 2.516, 6.229], [2.087, 9.487, 11.235], [2.77, 6.05, 5.404], [6.753, 7.151, 11.597], [8.828, 3.955, 5.452], [6.67, 3.954, 8.802], [2.35, 8.626, 5.522], [1.227, 9.735, 5.857], [4.742, 10.31, 16.177], [7.492, 9.212, 10.184], [7.623, 1.512, 5.962], [4.05, 8.184, 9.93], [9.323, 7.994, 6.176], [3.382, 4.392, 8.979], [2.025, 3.406, 5.141], [4.542, 7.228, 8.687], [2.175, 1.933, 7.192], [2.966, 0.366, 11.006], [6.157, 2.107, 10.718], [0.715, 1.822, 9.304], [2.257, 1.782, 11.41], [5.944, 7.46, 7.868], [6.15, 8.318, 6.488], [4.236, 0.174, 11.984], [8.041, 8.03, 11.182], [10.251, 8.03, 9.258], [2.91, 0.431, 9.322], [8.635, 5.38, 7.604], [1.447, 2.0, 5.735], [8.523, 1.11, 10.386], [5.412, 1.955, 17.861], [8.108, 9.94, 13.502], [9.239, 3.992, 11.606], [1.32, 2.761, 10.518], [1.71, 0.561, 5.014], [4.276, 3.096, 9.272], [7.142, 0.439, 12.584], [3.375, 7.465, 5.972], [9.518, 6.581, 5.394], [7.475, 1.627, 11.52], [7.717, 8.217, 6.068], [4.302, 5.723, 9.32], [3.365, 7.484, 7.597], [2.111, 4.739, 6.118], [2.47, 8.06, 10.593], [8.258, 4.146, 8.579], [6.875, 0.624, 7.128], [3.033, 4.495, 7.413], [9.944, 7.774, 7.682], [5.882, 6.884, 15.204], [8.854, 4.367, 10.066], [5.924, 9.937, 6.581], [8.842, 2.826, 7.827], [10.012, 9.618, 9.548], [4.935, 7.755, 5.517], [0.576, 4.932, 6.616], [10.242, 9.147, 5.488], [1.283, 7.611, 9.58], [8.532, 10.263, 9.511], [5.801, 2.658, 9.242], [5.98, 1.523, 8.121], [9.222, 7.29, 10.304], [4.881, 5.622, 15.152], [8.177, 2.896, 12.222], [8.678, 8.774, 12.505], [1.67, 0.915, 8.344], [10.326, 1.927, 5.858], [8.086, 10.448, 7.974], [2.072, 4.089, 9.889], [8.868, 9.21, 16.978], [4.769, 3.648, 20.013], [6.858, 6.443, 18.062], [1.322, 4.761, 23.982], [9.528, 1.835, 15.47], [8.327, 6.206, 22.451], [9.237, 0.376, 14.17], [8.322, 1.848, 20.4], [10.212, 2.314, 19.896], [7.024, 3.821, 18.457], [2.96, 1.107, 18.117], [6.57, 2.37, 21.976], [6.419, 2.284, 19.783], [1.315, 2.317, 23.919], [10.089, 6.384, 18.315], [3.071, 3.613, 23.558], [1.375, 1.123, 20.284], [6.572, 3.62, 23.562], [1.395, 3.625, 20.066], [4.825, 10.011, 23.978], [6.581, 2.699, 16.445], [10.069, 7.613, 21.96], [3.134, 7.834, 19.804], [9.841, 3.835, 18.639], [6.17, 1.892, 14.743], [7.245, 7.931, 16.219], [4.89, 10.368, 18.26], [6.575, 10.34, 22.165], [8.328, 10.018, 23.976], [3.05, 2.39, 19.761], [3.075, 5.084, 22.166], [9.827, 0.557, 18.694], [6.641, 7.794, 19.709], [10.072, 10.339, 22.154], [4.714, 1.112, 20.27], [3.07, 2.363, 21.97], [0.933, 4.762, 16.565], [4.825, 0.954, 22.456], [10.075, 8.867, 23.544], [1.323, 0.951, 22.443], [10.064, 2.367, 21.964], [8.463, 3.707, 16.073], [4.948, 8.933, 19.938], [8.612, 6.398, 16.05], [8.323, 2.325, 23.928], [4.825, 6.202, 22.455], [2.966, 6.318, 18.503], [3.076, 8.865, 23.548], [6.585, 7.618, 21.969], [3.079, 7.611, 21.966], [3.077, 10.336, 22.158], [4.819, 4.763, 23.986], [8.441, 8.912, 19.548], [4.94, 6.453, 20.229], [1.324, 7.57, 23.914], [2.929, 3.762, 18.084], [9.996, 7.592, 19.896], [8.499, 5.126, 17.756], [8.335, 7.574, 23.926], [6.574, 5.091, 22.172], [1.161, 8.787, 19.565], [8.323, 0.958, 22.45], [1.324, 6.197, 22.447], [1.254, 5.078, 18.648], [4.818, 2.32, 23.932], [8.275, 6.453, 20.353], [4.83, 7.571, 23.924], [8.324, 4.768, 23.983], [10.074, 5.084, 22.162], [1.212, 6.706, 14.227], [6.58, 8.868, 23.554], [10.07, 3.614, 23.554], [1.326, 10.011, 23.969], [0.633, 1.37, 16.486], [0.227, 3.195, 14.568], [4.766, 7.078, 12.416], [3.231, 1.882, 14.754], [6.339, 8.839, 17.76], [2.452, 7.484, 15.075], [2.193, 2.976, 15.996], [0.19, 3.295, 11.504], [1.428, 10.107, 17.853], [3.276, 9.059, 18.184], [5.347, 4.402, 16.132], [1.246, 6.376, 20.359], [10.071, 5.262, 14.715], [1.697, 8.54, 16.116], [8.052, 1.23, 16.855], [3.44, 6.109, 15.789], [2.796, 6.928, 11.69], [4.796, 0.334, 14.244], [4.684, 5.299, 13.579], [9.301, 5.17, 12.701], [4.828, 5.068, 18.47], [7.135, 9.255, 14.612], [6.87, 0.377, 18.993], [8.36, 10.335, 18.156], [3.576, 8.314, 14.057]]}, "structure_after_r2SCAN": {"cell_angstrom": [10.5, 10.5, 29.0], "elements": "Si O Si O O O O O O Si O O O O Si Si O Si O Si O O O O Si O Si Si O O Si O O Si Si Si O O O Si O Si O O O Si Si Si Si O O O O O O O O O O O Si Si O O Si O O Si O O O O O O O Hf Hf O O Hf O O O Hf O O Hf O Hf O O Hf O Hf O O Hf Hf O O Hf O O Hf O O O O Hf Hf Hf O O O O O Hf O Hf O O O O O O O O Hf Hf O O O Hf Hf Hf O O O O O O Hf Hf O O O Ce O O V Ce O Ce O O O Ce O O O O Ce O O Ce O O V O", "tags": "0001010000110101000111100111100111110110010100100001100100011101111000111121211111212121212121111122121121212222111221222221121112212212122212221111111111111111111111111", "positions_angstrom": [[9.522, 5.212, 6.236], [1.116, 10.161, 7.447], [8.882, 2.516, 6.229], [2.096, 9.494, 11.221], [2.77, 6.05, 5.404], [6.789, 7.073, 11.478], [8.828, 3.955, 5.452], [6.67, 3.954, 8.802], [2.35, 8.626, 5.522], [1.227, 9.735, 5.857], [4.637, 10.337, 15.949], [7.522, 9.182, 10.155], [7.623, 1.512, 5.962], [4.067, 8.198, 9.922], [9.323, 7.994, 6.176], [3.38, 4.395, 8.974], [2.025, 3.406, 5.141], [4.542, 7.228, 8.687], [2.175, 1.933, 7.192], [2.971, 0.369, 10.943], [6.168, 2.16, 10.715], [0.719, 1.823, 9.301], [2.266, 1.776, 11.381], [5.944, 7.46, 7.868], [6.15, 8.318, 6.488], [4.295, 0.172, 11.817], [8.073, 7.983, 11.127], [10.279, 8.041, 9.241], [2.919, 0.419, 9.281], [8.635, 5.38, 7.604], [1.447, 2.0, 5.735], [8.524, 1.124, 10.338], [5.352, 1.986, 17.587], [8.082, 9.934, 13.401], [9.251, 3.996, 11.582], [1.328, 2.769, 10.504], [1.71, 0.561, 5.014], [4.27, 3.098, 9.26], [7.13, 0.416, 12.467], [3.375, 7.465, 5.972], [9.518, 6.581, 5.394], [7.49, 1.647, 11.473], [7.717, 8.217, 6.068], [4.3, 5.728, 9.319], [3.365, 7.484, 7.597], [2.111, 4.739, 6.118], [2.48, 8.072, 10.57], [8.258, 4.146, 8.579], [6.875, 0.624, 7.128], [3.033, 4.495, 7.413], [9.944, 7.774, 7.682], [5.881, 6.851, 14.781], [8.861, 4.355, 10.052], [5.924, 9.937, 6.581], [8.842, 2.826, 7.827], [10.032, 9.625, 9.549], [4.935, 7.755, 5.517], [0.576, 4.932, 6.616], [10.242, 9.147, 5.488], [1.318, 7.639, 9.534], [8.546, 10.256, 9.498], [5.796, 2.666, 9.229], [5.98, 1.523, 8.121], [9.276, 7.27, 10.279], [4.834, 5.625, 14.916], [8.221, 2.879, 12.219], [8.67, 8.726, 12.467], [1.67, 0.915, 8.344], [10.326, 1.927, 5.858], [8.086, 10.448, 7.974], [2.072, 4.1, 9.885], [8.702, 9.228, 16.729], [4.677, 3.671, 19.748], [6.718, 6.469, 17.77], [1.217, 4.783, 23.687], [9.466, 1.937, 15.238], [8.222, 6.228, 22.157], [9.212, 0.369, 14.054], [8.229, 1.858, 20.086], [10.12, 2.337, 19.612], [6.935, 3.86, 18.228], [2.871, 1.174, 17.816], [6.465, 2.392, 21.681], [6.329, 2.313, 19.506], [1.21, 2.34, 23.624], [10.028, 6.434, 18.029], [2.966, 3.636, 23.263], [1.289, 1.146, 19.975], [6.467, 3.642, 23.268], [1.304, 3.655, 19.807], [4.72, 10.034, 23.684], [6.56, 2.76, 16.225], [9.964, 7.635, 21.666], [3.013, 7.869, 19.541], [9.76, 3.878, 18.382], [6.222, 1.949, 14.522], [7.117, 7.923, 16.014], [4.786, 10.399, 18.004], [6.47, 10.362, 21.87], [8.223, 10.04, 23.682], [2.957, 2.431, 19.486], [2.97, 5.106, 21.872], [9.771, 0.542, 18.449], [6.51, 7.834, 19.445], [9.966, 10.362, 21.86], [4.611, 1.135, 19.972], [2.965, 2.385, 21.676], [0.922, 4.848, 16.301], [4.72, 0.977, 22.162], [9.97, 8.889, 23.25], [1.218, 0.974, 22.149], [9.959, 2.389, 21.67], [8.428, 3.784, 15.864], [4.833, 8.965, 19.707], [8.524, 6.446, 15.853], [8.218, 2.347, 23.633], [4.72, 6.225, 22.16], [2.859, 6.361, 18.242], [2.971, 8.888, 23.254], [6.48, 7.64, 21.675], [2.973, 7.634, 21.671], [2.972, 10.358, 21.863], [4.714, 4.786, 23.692], [8.32, 8.926, 19.276], [4.833, 6.481, 19.944], [1.219, 7.592, 23.619], [2.844, 3.804, 17.82], [9.889, 7.631, 19.617], [8.401, 5.202, 17.584], [8.23, 7.596, 23.632], [6.469, 5.113, 21.878], [1.045, 8.818, 19.288], [8.218, 0.981, 22.155], [1.219, 6.22, 22.153], [1.168, 5.114, 18.4], [4.713, 2.343, 23.637], [8.179, 6.434, 20.016], [4.725, 7.593, 23.63], [8.219, 4.791, 23.688], [9.969, 5.107, 21.868], [1.278, 6.742, 14.009], [6.475, 8.89, 23.26], [9.965, 3.636, 23.259], [1.221, 10.034, 23.674], [0.532, 1.487, 16.303], [0.203, 3.257, 14.366], [4.803, 7.036, 12.307], [3.224, 1.913, 14.492], [6.14, 8.809, 17.508], [2.463, 7.571, 14.865], [2.161, 2.976, 15.734], [0.201, 3.304, 11.49], [1.348, 10.174, 17.599], [3.168, 9.112, 17.946], [5.299, 4.43, 15.903], [1.138, 6.407, 20.077], [10.067, 5.359, 14.597], [1.641, 8.645, 15.838], [8.033, 1.307, 16.663], [3.477, 6.234, 15.623], [2.803, 6.909, 11.632], [4.822, 0.384, 14.023], [4.534, 5.22, 13.378], [9.262, 5.227, 12.61], [4.721, 5.102, 18.209], [7.024, 9.288, 14.449], [6.768, 0.372, 18.716], [8.277, 10.383, 17.909], [3.608, 8.368, 13.844]]}, "run_times": ["melt and quench of 2 cells with the learned potential PET-MAD, 64 runs (169 atoms): 2,076 to 7,426 s each on 4 vCPUs (AMD EPYC, Intel Xeon).", "r²SCAN relaxation, 126 runs (169 atoms): 527 to 4,284 s each on 16 vCPUs (AMD EPYC, Intel Xeon).", "HSE06 single point, 4 runs (169 atoms): 1,064 to 1,341 s each on 16 vCPUs (AMD EPYC, Intel Xeon).", "r²SCAN relaxation, with no result as it passed its time limit: 21,604 s on 16 vCPUs (Intel Xeon)."]}